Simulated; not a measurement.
{"formula": "Rb2PbSnCl6", "space_group": "P2_1/c", "property": "phonon spectrum", "method": {"name": "harmonic phonons by finite displacements in r²SCAN+rVV10", "program": "Our DFT code for the forces and phonopy 4.13 for the dynamical matrices, with our own scripts for the force constants, their interpolation and the sums", "known_error": "In our tests of r²SCAN, 11 of 136 crystals with a measured structure had an imaginary mode, and in 7 crystals whose lowest mode was at 20i to 73i cm⁻¹, VASP's lay within 9 cm⁻¹ of it. Those tests had phonopy's usual interpolation, and not this one, which hasn't been tested against measurement. It's least sure for the softest sound waves, which it can make too stiff or too soft, above all in layers, chains or molecules."}, "notes": ["The force constants are from frozen waves at 8 distinct wavevectors, on a superlattice that is at least 14 Å across.", "The LO–TO splitting is from Born charges and ε∞ found by perturbation theory in our DFT code with r²SCAN.", "The zone's boundary is listed only where a wave doubles the cell.", "A negative frequency is an imaginary one.", "Wavevectors q are in the reciprocal axes of the conventional cell.", "The vibrations are calculated without spin–orbit coupling, which can shift them with such heavy atoms.", "The remaining notes are on the crystal's structure and ground state.", "Without spin–orbit coupling, the gap in r²SCAN+rVV10 of a halide of Tl or Pb is typically about 10% too narrow.", "With spin–orbit coupling a gap in r²SCAN+rVV10 is usually too narrow, so it needn't be nearer the real one than the gap without."], "caution": "Some of these results are doubtful; see the notes after them.", "values": {"has_imaginary_modes": true, "most_imaginary_frequency_cm-1": -23, "most_imaginary_at": "Γ", "highest_frequency_cm-1": 239, "optical_frequencies_at_gamma_cm-1": [-23, 19, 23, 28, 31, 37, 40, 44, 47, 47, 48, 50, 53, 56, 56, 59, 59, 59, 60, 61, 67, 68, 70, 70, 71, 73, 75, 77, 79, 82, 83, 88, 88, 91, 98, 100, 106, 110, 113, 113, 121, 123, 124, 126, 126, 128, 128, 131, 134, 135, 150, 189, 190, 194, 230, 231, 239], "frequencies_at_zone_boundary_cm-1": {"q = (1/2, 1/2, 1/2)": [-10, -10, 15, 15, 24, 24, 30, 30, 33, 33, 41, 41, 44, 44, 47, 47, 50, 50, 52, 52, 57, 57, 60, 60, 67, 67, 70, 70, 75, 75, 76, 76, 84, 84, 96, 96, 100, 100, 102, 102, 116, 116, 118, 118, 122, 122, 130, 130, 133, 133, 134, 134, 150, 150, 193, 193, 223, 223, 235, 235], "q = (1/2, 1/2, 0)": [-3, -3, 12, 12, 24, 24, 28, 28, 35, 35, 37, 37, 43, 43, 46, 46, 50, 50, 59, 59, 65, 65, 67, 67, 73, 73, 74, 74, 84, 84, 87, 87, 89, 89, 94, 94, 102, 102, 110, 110, 116, 116, 117, 117, 127, 127, 129, 129, 142, 142, 144, 144, 168, 168, 174, 174, 227, 227, 228, 228], "q = (1/2, 0, 0)": [2, 11, 19, 21, 32, 34, 34, 36, 42, 42, 42, 44, 59, 61, 64, 65, 66, 68, 70, 71, 74, 74, 74, 76, 77, 77, 80, 84, 84, 86, 88, 93, 96, 101, 105, 109, 111, 112, 115, 118, 120, 121, 123, 124, 134, 135, 136, 137, 149, 150, 154, 154, 156, 157, 161, 162, 225, 225, 225, 226], "q = (0, 0, 1/2)": [4, 4, 18, 18, 22, 22, 35, 35, 41, 41, 45, 45, 47, 47, 54, 54, 54, 54, 60, 60, 64, 64, 68, 68, 70, 70, 74, 74, 78, 78, 81, 81, 94, 94, 96, 96, 100, 100, 108, 108, 115, 115, 122, 122, 127, 127, 128, 128, 133, 133, 136, 136, 167, 167, 190, 190, 226, 226, 234, 234], "q = (1/2, 0, 1/2)": [16, 16, 23, 23, 28, 28, 35, 35, 39, 39, 45, 45, 53, 53, 55, 55, 63, 63, 68, 68, 68, 68, 70, 70, 76, 76, 78, 78, 83, 83, 85, 85, 91, 91, 100, 100, 112, 112, 113, 113, 116, 116, 120, 120, 126, 126, 137, 137, 140, 140, 150, 150, 157, 157, 174, 174, 219, 219, 234, 234], "q = (0, 1/2, 1/2)": [20, 20, 21, 21, 34, 34, 36, 36, 43, 43, 46, 46, 58, 58, 58, 58, 68, 68, 71, 71, 73, 73, 74, 74, 79, 79, 83, 83, 84, 84, 90, 90, 98, 98, 104, 104, 113, 113, 115, 115, 125, 125, 126, 126, 132, 132, 134, 134, 149, 149, 153, 153, 156, 156, 161, 161, 228, 228, 229, 229], "q = (0, 1/2, 0)": [20, 20, 24, 24, 32, 32, 36, 36, 38, 38, 45, 45, 53, 53, 56, 56, 60, 60, 67, 67, 68, 68, 69, 69, 76, 76, 80, 80, 84, 84, 89, 89, 92, 92, 97, 97, 109, 109, 111, 111, 120, 120, 124, 124, 129, 129, 132, 132, 139, 139, 149, 149, 157, 157, 174, 174, 224, 224, 234, 234]}, "dispersion_cm-1": {"(ζ, 0, 0)": {"ζ = 0": [-23, 0, 0, 0, 19, 28, 28, 35, 40, 41, 47, 47, 48, 48, 50, 55, 57, 58, 59, 59, 60, 61, 63, 67, 68, 70, 70, 72, 73, 77, 79, 82, 83, 88, 88, 91, 98, 100, 105, 110, 113, 113, 120, 121, 123, 126, 126, 128, 128, 130, 131, 135, 151, 189, 190, 194, 217, 230, 231, 239], "ζ = 1/4*": [12, 21, 22, 24, 29, 33, 34, 37, 40, 42, 44, 47, 53, 55, 56, 61, 61, 63, 63, 66, 70, 70, 75, 75, 76, 76, 81, 82, 83, 87, 91, 92, 92, 94, 97, 99, 103, 107, 110, 111, 115, 117, 120, 121, 122, 123, 127, 128, 130, 132, 134, 139, 145, 180, 181, 186, 215, 226, 230, 237], "ζ = 1/2": [2, 11, 19, 21, 32, 34, 34, 36, 42, 42, 42, 44, 59, 61, 64, 65, 66, 68, 70, 71, 74, 74, 74, 76, 77, 77, 80, 84, 84, 86, 88, 93, 96, 101, 105, 109, 111, 112, 115, 118, 120, 121, 123, 124, 134, 135, 136, 137, 149, 150, 154, 154, 156, 157, 161, 162, 225, 225, 225, 226]}, "(0, ζ, 0)": {"ζ = 0": [-23, 0, 0, 0, 20, 23, 28, 31, 37, 41, 44, 47, 48, 50, 53, 55, 55, 59, 59, 59, 59, 60, 66, 68, 70, 70, 71, 73, 75, 77, 79, 82, 83, 88, 88, 91, 96, 100, 105, 106, 110, 113, 121, 123, 125, 126, 126, 128, 128, 131, 134, 135, 149, 189, 190, 194, 223, 230, 231, 239], "ζ = 1/4*": [13, 15, 21, 28, 30, 32, 34, 34, 38, 44, 45, 51, 51, 51, 54, 56, 59, 59, 60, 61, 64, 65, 67, 71, 75, 76, 76, 82, 85, 85, 86, 87, 90, 92, 95, 97, 98, 99, 104, 109, 110, 118, 121, 122, 124, 126, 128, 130, 130, 132, 134, 137, 146, 180, 182, 191, 223, 228, 230, 239], "ζ = 1/2": [20, 20, 24, 24, 32, 32, 36, 36, 38, 38, 45, 45, 53, 53, 56, 56, 60, 60, 67, 67, 68, 68, 69, 69, 76, 76, 80, 80, 84, 84, 89, 89, 92, 92, 97, 97, 109, 109, 111, 111, 120, 120, 124, 124, 129, 129, 132, 132, 139, 139, 149, 149, 157, 157, 174, 174, 224, 224, 234, 234]}, "(0, 0, ζ)": {"ζ = 0": [-23, 0, 0, 0, 19, 23, 28, 31, 37, 40, 47, 47, 48, 48, 50, 55, 57, 58, 59, 59, 60, 61, 65, 67, 68, 70, 70, 71, 73, 77, 79, 80, 83, 88, 88, 91, 98, 100, 106, 110, 113, 113, 119, 121, 123, 126, 126, 128, 128, 131, 134, 135, 151, 189, 190, 194, 223, 230, 231, 239], "ζ = 1/4*": [-19, 9, 12, 21, 21, 25, 29, 37, 38, 43, 44, 45, 49, 51, 51, 52, 56, 57, 58, 59, 60, 65, 68, 68, 69, 70, 74, 74, 76, 76, 79, 83, 91, 92, 93, 94, 98, 104, 109, 111, 114, 115, 117, 123, 124, 125, 127, 128, 128, 131, 133, 134, 147, 189, 189, 190, 224, 229, 231, 238], "ζ = 1/2": [4, 4, 18, 18, 22, 22, 35, 35, 41, 41, 45, 45, 47, 47, 54, 54, 54, 54, 60, 60, 64, 64, 68, 68, 70, 70, 74, 74, 78, 78, 81, 81, 94, 94, 96, 96, 100, 100, 108, 108, 115, 115, 122, 122, 127, 127, 128, 128, 133, 133, 136, 136, 167, 167, 190, 190, 226, 226, 234, 234]}}, "density_of_states": {"bin_width_cm-1": 20, "percent_of_modes": [3, 12, 13, 18, 14, 11, 14, 4, 2, 2, 0, 6], "percent_imaginary": "<0.1"}, "mean_frequency_cm-1": null, "zero_point_energy_meV_per_atom": null, "vibrational_entropy_J_per_K_mol_atoms": null, "isochoric_heat_capacity_J_per_K_mol_atoms": null}, "structure": {"cell": {"a": 7.365, "b": 7.983, "c": 13.099, "beta": 124.07}, "sites": [["Rb", "4e", 0.28, 0.0811, 0.7503], ["Pb", "2a", 0, 0, 0], ["Sn", "2d", 0.5, 0, 0.5], ["Cl", "4e", 0.1502, 0.0271, 0.2529], ["Cl", "4e", 0.2393, 0.6923, 0.0512], ["Cl", "4e", 0.3691, 0.1971, 0.0519]], "relaxed_in": "r²SCAN+rVV10", "starting_structure": "a calculated one from the Alexandria database"}, "ground_state": {"method": "r²SCAN+rVV10", "program": "our DFT code", "energy_above_hull_meV_per_atom": 32, "magnetic_order": "none"}, "notes_on_the_results": {"notes": ["For the interpolation, each force constant, apart from the dipoles' part, which is summed by Ewald's method, is shared among its pair's periodic images, with weights that fall as the seventh power of their distance, and the shares are then adjusted to meet Born and Huang's conditions of rotational invariance and zero stress. That leaves the modes at the superlattice's own wavevectors as they were calculated.", "There are imaginary modes at 3 of the 8 wavevectors that were calculated. The lowest calculated mode is 23i cm⁻¹ at Γ. It has 72% of its kinetic energy on Cl and 19% on Rb. Cl moves furthest. So the crystal would probably distort at 0 K, unless zero-point motion prevents it. Heat can make such a structure stable, which harmonic phonons can't show.", "The optical frequencies at Γ are without the shift of the longitudinal modes, which takes none above the highest.", "The sums over the modes don't count as values, since they need every mode to be real. With every imaginary mode taken as a real one of the same size, the sums over the zone give a mean frequency of 95 cm⁻¹, a zero-point energy of 17.7 meV per atom, and at 298 K an entropy of 49.1 and a heat capacity of 24.4 J/(K·mol of atoms). The lowest gap in the spectrum runs from 196 to 214 cm⁻¹.", "The dispersion's lines are in the reciprocal axes of the conventional cell, and run from Γ up to the wave that doubles the primitive cell. A point with * is interpolated, which is least sure for the lowest branches, and can make a real mode imaginary, or an imaginary one real. At ζ = 0 the longitudinal modes have their shift for that direction."]}, "run_times": {"this_property": ["Our DFT code, r²SCAN+rVV10 single point, 145 runs: from 14 s (20 atoms, 48 k-points) to 2.2 min (40 atoms, 24 k-points) on 16 vCPUs (Intel Xeon), summing to 1.8 h.", "Our DFT code, r²SCAN DFPT permittivity and Born charges with their ground state (20 atoms, 24 k-points, further k-points of its own for the field's response): 94 s on 16 vCPUs (Intel Xeon).", "phonopy, phonon spectrum and thermal properties from given force constants (20 atoms): 6 s on 4 vCPUs (AMD EPYC).", "phonopy, phonon spectrum and thermal properties from given force constants (20 atoms): 38 s on 1 vCPU (Intel Xeon).", "phonopy, phonon density of states from given force constants (20 atoms): 7 s on 1 vCPU (Intel Xeon).", "phonopy, phonon dispersion from given force constants (20 atoms): 1 s on 1 vCPU (Intel Xeon).", "Together these used 29 vCPU-hours."]}}